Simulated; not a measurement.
{"formula": "LaPd6Au", "space_group": "P4/mmm", "property": "relaxed structure and formation energy", "method": {"name": "r²SCAN", "program": "dft", "known_error": "On alloys and other crystals with few anions or none in our tests, it missed measured formation enthalpies by 0.05 eV per atom and volumes by 1.5% on average. Its competing phases and elements may have used any of our builds. Put on one zero, their energies agreed within 0.13 meV per atom in nine of ten, but about one magnetic run in fifty ended in another state."}, "notes": ["A learned potential took the relaxation's first steps, and DFT finished it. No distortion of lower symmetry was looked for, except any that an order of spins or orbitals brings, so the crystal may be unstable against one.", "The values with spin–orbit coupling rest on a further run, with no atom moved. All the others leave it out.", "The hull is built from a list of measured and predicted phases of these elements, in the same method. Most of those were relaxed by a learned potential and then loosely by DFT, which in a few left the potential's cell as it was.", "In our tests the cohesive energies of 22 transition metals missed by 0.4 eV per atom on average, and a compound carries its elements' errors in proportion.", "The states at the Fermi level are averaged over about 0.1 eV.", "A label such as Pd1 counts that element's sites, in the structure's order.", "The formation energy is relative to double hcp La, fcc Pd (ferromagnetic in r²SCAN, unlike the real metal; the moments lower that metal by about 10 meV per Pd atom) and fcc Au.", "Our list of phases has no other structure of this formula, so none was compared."], "values": {"formation_energy_eV_per_atom": -0.432, "energy_above_hull_meV_per_atom": 51, "cohesive_energy_eV_per_atom": 4.43, "band_gap_eV": 0.0, "states_at_fermi_level_per_eV_per_atom": 0.59, "unenhanced_sommerfeld_coefficient_mJ_per_K2_per_mol_of_atoms": 1.39, "density_g_per_cm3": 11.89, "volume_Å3_per_atom": 17.01, "magnetic_order": "none", "formation_energy_with_spin_orbit_eV_per_atom": -0.432, "band_gap_with_spin_orbit_eV": 0.0, "states_at_fermi_level_with_spin_orbit_per_eV_per_atom": 0.57, "dimensions_of_bonding": 3, "is_polar": false, "nearest_neighbours_Å": {"Pd–Pd": 2.74, "La–Pd": 2.84, "Pd–Au": 2.84}, "neighbours": {"La": "12 Pd (4 at 2.84 and 8 at 2.96 Å) [cuboctahedron]", "Pd1": "2 La at 2.84 Å, 2 Au at 2.84 Å and 8 Pd at 2.92 Å [cuboctahedron]", "Pd2": "8 Pd (2 at 2.74, 4 at 2.92 and 2 at 2.93 Å), 2 Au at 2.87 Å and 2 La at 2.96 Å [cuboctahedron]", "Au": "12 Pd (4 at 2.84 and 8 at 2.87 Å) [cuboctahedron]"}, "lowest_mixture_of_other_formulas": [{"formula": "LaPd4Au", "space_group": "Cmmm", "share_of_atoms": 0.75, "formation_energy_eV_per_atom": -0.644, "structure_is_by_analogy": true}, {"formula": "Pd", "share_of_atoms": 0.25}], "energy_above_that_mixture_meV_per_atom": 51}, "structure": {"cell": {"a": 5.672, "c": 4.231}, "sites": [["La", "1a", 0, 0, 0], ["Pd", "2f", 0, 0.5, 0], ["Pd", "4k", 0.2584, 0.2584, 0.5], ["Au", "1c", 0.5, 0.5, 0]], "relaxed_in": "r²SCAN", "before_relaxation": {"source": "a calculated one from the Alexandria database", "space_group": "P4/mmm", "cell": {"a": 5.749, "c": 4.224}, "sites": [["La", "1a", 0, 0, 0], ["Pd", "2f", 0, 0.5, 0], ["Pd", "4k", 0.258, 0.258, 0.5], ["Au", "1c", 0.5, 0.5, 0]]}}, "notes_on_the_results": {"notes": ["No lower state came from starting with parallel spins."]}, "run_times": {"relaxation_and_ground_state": ["The learned potential PET-MAD, first guess at the structure, which DFT may not use (8 atoms): 14 s on 4 vCPUs (Intel Xeon).", "r²SCAN single point, 5 runs (8 atoms): from 8 s (216 k-points, light settings) to 15 s (648 k-points) on 4 vCPUs (AMD EPYC), summing to 61 s.", "r²SCAN relaxation (8 atoms, 300 k-points, 6 steps): 18 s on 4 vCPUs (AMD EPYC).", "r²SCAN single point with band energies (8 atoms, 300 k-points, bands at 163 k-points): 20 s on 4 vCPUs (AMD EPYC).", "r²SCAN single point with density of states (8 atoms, 175 k-points, 1,400-point k-mesh for the density of states): 15 s on 4 vCPUs (AMD EPYC).", "r²SCAN+SOC single point with density of states (8 atoms, 175 k-points, 1,400-point k-mesh for the density of states): 25 s on 16 vCPUs (AMD EPYC).", "Together these used 15 vCPU-minutes."]}}